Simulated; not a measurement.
{"formula": "Cs3NpO4(OH)2·3H2O", "space_group": "C2/c", "property": "phonon spectrum", "method": {"name": "harmonic phonons by finite displacements in r²SCAN", "program": "The DFT code for the forces and phonopy 4.13 for the interpolation, with our own scripts for the force constants and sums", "known_error": "In our tests of r²SCAN on insulators without moments, the highest optical frequency at Γ, without any longitudinal shift, was typically 1.3% from the measured one (91 crystals) and the entropy at 298 K 1.2% (62), with nine in ten within about 6 and 4%, but one soft polar mode was 30% too low."}, "notes": ["The force constants are from frozen waves at 6 distinct wavevectors, on a superlattice that is at least 16 Å across.", "The LO–TO splitting is from Born charges and ε∞ found by perturbation theory with r²SCAN.", "The optical frequencies at Γ are without the shift of the longitudinal modes.", "The sums over the modes are given whether or not the crystal survives to each temperature, and leave out anharmonicity and thermal expansion.", "An instability between the calculated wavevectors could be missed, as could a weak one to a uniform strain.", "The Debye temperature is that of a Debye spectrum with the same mean frequency, and can lie far from the usual one, which rests on the sound waves.", "The dispersion's lines are in the reciprocal axes of the conventional cell, and run from Γ up to the wave that doubles the primitive cell. A point with * is interpolated, which is least sure for the lowest branches, and can make a real mode imaginary. At ζ = 0 the longitudinal modes have their shift for that direction. Only the lowest and the highest modes are listed, and … stands for the rest.", "Wavevectors q are in the reciprocal axes of the conventional cell.", "The vibrations are calculated without spin–orbit coupling, which can shift them with such heavy atoms.", "We haven't tested the vibrations of any compound of Np, Pu, Am or Cm against measurement.", "The remaining notes are on the crystal's structure and ground state.", "Where empty 5f levels set the gap, that in r²SCAN can be far narrower than a hybrid functional's, and we haven't tested it against measurement.", "With spin–orbit coupling a gap in r²SCAN is usually too narrow, so it needn't be nearer the real one than the gap without."], "values": {"has_imaginary_modes": false, "highest_frequency_cm-1": 3716, "optical_frequencies_at_gamma_cm-1": [40, 40, 44, 45, 47, 47, 48, 49, 56, 56, 56, 58, 63, 65, 66, 66, 71, 74, 76, 81, 82, 84, 98, 101, 110, 111, 112, 119, 126, 129, 130, 139, 147, 149, 157, 161, 168, 177, 181, 184, 186, 188, 190, 196, 200, 205, 206, 241, 254, 259, 262, 274, 276, 276, 288, 290, 302, 309, 311, 312, 325, 325, 330, 337, 350, 357, 357, 504, 517, 566, 578, 597, 599, 605, 612, 637, 663, 672, 690, 694, 704, 715, 725, 740, 742, 747, 749, 750, 765, 783, 792, 892, 900, 912, 917, 920, 943, 951, 987, 990, 1014, 1598, 1598, 1642, 1644, 1736, 1743, 2999, 3004, 3035, 3045, 3131, 3132, 3140, 3147, 3581, 3584, 3584, 3594, 3701, 3703, 3712, 3714], "highest_longitudinal_frequency_at_gamma_cm-1": 3716, "frequencies_at_zone_boundary_cm-1": {"q = (1/2, 1/2, 0)": [25, 27, 32, 32, 39, 42, 45, 47, 47, 51, 54, 54, 55, 58, 61, 62, 66, 68, 69, 70, 72, 77, 81, 84, 87, 92, 105, 109, 110, 116, 119, 120, 133, 138, 144, 150, 153, 154, 164, 166, 179, 180, 182, 184, 189, 190, 196, 200, 203, 204, 248, 252, 260, 265, 272, 274, 282, 282, 295, 303, 310, 311, 322, 324, 330, 331, 341, 347, 360, 363, 511, 512, 565, 581, 596, 604, 608, 608, 642, 672, 685, 688, 693, 699, 722, 725, 741, 747, 749, 757, 759, 765, 781, 788, 893, 900, 914, 916, 922, 942, 949, 988, 996, 1014, 1598, 1598, 1642, 1644, 1737, 1744, 3000, 3002, 3035, 3057, 3129, 3144, 3149, 3150, 3582, 3582, 3591, 3591, 3702, 3702, 3712, 3715], "q = (0, 0, 1/2)": [26, 26, 32, 32, 47, 47, 50, 50, 53, 53, 56, 56, 59, 59, 60, 60, 65, 65, 68, 68, 71, 71, 81, 81, 92, 92, 108, 108, 111, 111, 120, 120, 135, 135, 142, 142, 155, 155, 163, 163, 179, 179, 184, 184, 188, 188, 197, 197, 206, 206, 250, 250, 260, 260, 274, 274, 284, 284, 296, 296, 312, 312, 317, 317, 329, 329, 346, 346, 356, 356, 515, 515, 582, 582, 592, 592, 613, 613, 638, 638, 688, 688, 702, 702, 720, 720, 751, 751, 755, 755, 760, 760, 794, 794, 900, 900, 909, 909, 927, 927, 976, 976, 1002, 1002, 1599, 1599, 1643, 1643, 1740, 1740, 3007, 3007, 3041, 3041, 3134, 3134, 3146, 3146, 3582, 3582, 3596, 3596, 3702, 3702, 3713, 3713], "q = (1, 0, 0)": [29, 32, 34, 40, 40, 41, 41, 47, 50, 52, 54, 56, 58, 63, 63, 63, 65, 66, 70, 73, 74, 74, 76, 78, 82, 100, 100, 106, 110, 117, 124, 129, 130, 137, 143, 146, 152, 157, 165, 167, 179, 180, 184, 186, 186, 190, 198, 199, 201, 205, 246, 259, 262, 263, 268, 271, 287, 288, 289, 301, 309, 312, 312, 328, 328, 332, 348, 352, 357, 365, 505, 522, 562, 586, 589, 598, 616, 631, 636, 645, 684, 697, 703, 708, 711, 727, 727, 749, 751, 759, 763, 772, 778, 780, 894, 900, 915, 916, 926, 941, 948, 988, 997, 1014, 1598, 1598, 1643, 1644, 1737, 1744, 3000, 3001, 3037, 3053, 3134, 3134, 3146, 3165, 3582, 3584, 3585, 3594, 3701, 3703, 3712, 3715], "q = (1/2, 1/2, 1/2)": [32, 32, 37, 42, 42, 44, 48, 49, 50, 51, 52, 55, 56, 58, 62, 63, 66, 66, 68, 70, 72, 74, 81, 83, 85, 95, 100, 107, 110, 114, 124, 128, 129, 135, 141, 146, 150, 157, 161, 168, 178, 183, 184, 184, 186, 191, 196, 200, 202, 208, 248, 252, 260, 264, 271, 273, 283, 289, 290, 297, 309, 311, 314, 322, 327, 330, 343, 351, 355, 360, 513, 522, 581, 584, 591, 598, 606, 614, 636, 647, 678, 686, 696, 713, 715, 724, 742, 747, 750, 755, 764, 770, 782, 795, 900, 902, 909, 911, 927, 928, 975, 978, 1003, 1003, 1599, 1599, 1643, 1644, 1740, 1740, 3002, 3004, 3044, 3045, 3131, 3135, 3143, 3157, 3582, 3584, 3586, 3598, 3701, 3702, 3713, 3714], "q = (1, 0, 1/2)": [40, 40, 43, 43, 43, 43, 48, 48, 48, 48, 56, 56, 57, 57, 60, 60, 64, 64, 69, 69, 73, 73, 80, 80, 92, 92, 103, 103, 113, 113, 120, 120, 135, 135, 145, 145, 155, 155, 165, 165, 181, 181, 184, 184, 191, 191, 198, 198, 203, 203, 250, 250, 264, 264, 273, 273, 283, 283, 296, 296, 311, 311, 318, 318, 329, 329, 345, 345, 360, 360, 518, 518, 588, 588, 591, 591, 608, 608, 646, 646, 687, 687, 692, 692, 727, 727, 747, 747, 753, 753, 763, 763, 785, 785, 902, 902, 910, 910, 928, 928, 976, 976, 1003, 1003, 1599, 1599, 1643, 1643, 1740, 1740, 3001, 3001, 3044, 3044, 3133, 3133, 3154, 3154, 3582, 3582, 3592, 3592, 3701, 3701, 3714, 3714]}, "dispersion_cm-1": {"(ζ, 0, 0)": {"ζ = 0": [0, 0, 0, 40, 40, 44, 45, 47, 47, 48, 49, 56, 56, 57, 58, 63, 65, "…", 3591, 3594, 3703, 3703, 3711, 3714], "ζ = 1/2*": [20, 20, 35, 38, 42, 43, 44, 45, 48, 50, 52, 55, 55, 60, 61, "…", 3593, 3702, 3703, 3712, 3715], "ζ = 1": [29, 32, 34, 40, 40, 41, 41, 47, 51, 52, 54, 56, 58, 63, 63, "…", 3594, 3701, 3703, 3712, 3715]}, "(0, ζ, 0)": {"ζ = 0": [0, 0, 0, 40, 40, 44, 45, 47, 48, 48, 49, 56, 56, 56, 58, 63, 65, 66, "…", 3594, 3701, 3703, 3711, 3716], "ζ = 1/2*": [19, 22, 34, 37, 40, 42, 42, 43, 51, 52, 53, 56, 57, 57, 60, "…", 3594, 3701, 3703, 3712, 3715], "ζ = 1": [29, 32, 34, 40, 40, 41, 41, 47, 51, 52, 54, 56, 58, 63, 63, "…", 3594, 3701, 3703, 3712, 3715]}, "(0, 0, ζ)": {"ζ = 0": [0, 0, 0, 40, 40, 44, 46, 47, 47, 48, 49, 56, 56, 58, 58, 63, 65, "…", 3597, 3703, 3703, 3711, 3714], "ζ = 1/4*": [15, 15, 33, 38, 39, 44, 46, 49, 50, 52, 52, 55, 56, 58, 58, "…", 3597, 3703, 3703, 3712, 3714], "ζ = 1/2": [26, 26, 32, 32, 47, 47, 50, 50, 53, 53, 56, 56, 59, 59, 60, 60, 65, 65, 68, 68, 71, 71, 81, 81, 92, 92, 108, 108, 111, 111, "…", 3146, 3146, 3582, 3582, 3596, 3596, 3702, 3702, 3713, 3713]}}, "density_of_states": {"bin_width_cm-1": 200, "percent_of_modes": [38, 18, 5, 15, 7, 1, 0, 2, 3, 0, 0, 0, 0, 0, 0, 6, 0, 3, 3]}, "mean_frequency_cm-1": 800, "mean_frequency_by_element_cm-1": {"Cs": 61, "Np": 156, "O": 350, "H": 1664}, "debye_temperature_of_the_mean_frequency_K": 1535, "widest_gap_cm-1": 1255, "branch_groups": [{"branches": 50, "range_cm-1": [0, 208], "kinetic_energy_percent": {"O": 52, "Cs": 36}}, {"branches": 20, "range_cm-1": [241, 365], "kinetic_energy_percent": {"O": 91}}, {"branches": 2, "range_cm-1": [504, 522], "kinetic_energy_percent": {"O": 85, "H": 15}}, {"branches": 22, "range_cm-1": [562, 800], "kinetic_energy_percent": {"H": 68, "O": 29}}, {"branches": 2, "range_cm-1": [892, 902], "kinetic_energy_percent": {"H": 98}}, {"branches": 8, "range_cm-1": [909, 1014], "kinetic_energy_percent": {"H": 96}}, {"branches": 2, "range_cm-1": [1598, 1599], "kinetic_energy_percent": {"H": 95}}, {"branches": 2, "range_cm-1": [1642, 1645], "kinetic_energy_percent": {"H": 95}}, {"branches": 2, "range_cm-1": [1736, 1744], "kinetic_energy_percent": {"H": 95}}, {"branches": 2, "range_cm-1": [2999, 3013], "kinetic_energy_percent": {"H": 92}}, {"branches": 2, "range_cm-1": [3035, 3071], "kinetic_energy_percent": {"H": 95}}, {"branches": 4, "range_cm-1": [3129, 3174], "kinetic_energy_percent": {"H": 94}}, {"branches": 4, "range_cm-1": [3581, 3603], "kinetic_energy_percent": {"H": 94}}, {"branches": 2, "range_cm-1": [3701, 3704], "kinetic_energy_percent": {"H": 94}}, {"branches": 2, "range_cm-1": [3711, 3716], "kinetic_energy_percent": {"H": 94}}], "zero_point_energy_meV_per_atom": 148.8, "vibrational_free_energy_meV_per_atom": {"50 K": 148, "100 K": 145, "200 K": 132, "298 K": 112, "600 K": 22, "1000 K": -143}, "vibrational_entropy_J_per_K_mol_atoms": {"50 K": 3.8, "100 K": 8.7, "200 K": 16.3, "298 K": 22.0, "600 K": 34.3, "1000 K": 44.6}, "isochoric_heat_capacity_J_per_K_mol_atoms": {"50 K": 5.3, "100 K": 9.0, "200 K": 13.1, "298 K": 15.5, "600 K": 19.2, "1000 K": 21.2}, "isochoric_specific_heat_at_298_K_J_per_g_K": 0.414, "mean_on_site_force_constant_N_per_m": {"Cs": 37, "Np": 884, "O": 322, "H": 251}, "rms_displacement_along_one_axis_at_298_K_Å": {"Cs": 0.152, "Np": 0.111, "O": 0.16, "H": 0.191}, "rms_displacement_along_one_axis_at_0_K_Å": {"Cs": 0.049, "Np": 0.034, "O": 0.076, "H": 0.139}, "rms_displacement_by_axis_at_298_K_Å": {"Cs": {"a": 0.154, "b": 0.148, "c": 0.153}, "Np": {"a": 0.113, "b": 0.113, "c": 0.107}, "O": {"a": 0.161, "b": 0.163, "c": 0.156}, "H": {"a": 0.186, "b": 0.203, "c": 0.183}}}, "structure": {"cell": {"a": 12.582, "b": 11.5, "c": 8.035, "beta": 92.24}, "sites": [["Cs", "4e", 0, 0.0633, 0.25], ["Cs", "8f", 0.1993, 0.4089, 0.4539], ["Np", "4c", 0.25, 0.25, 0], ["O", "4e", 0, 0.5193, 0.25], ["O", "8f", 0.0715, 0.1839, 0.5817], ["O", "8f", 0.0784, 0.3436, 0.9929], ["O", "8f", 0.186, 0.1238, 0.8817], ["O", "8f", 0.2215, 0.1797, 0.2037], ["H", "8f", 0.0139, 0.2424, 0.5647], ["H", "8f", 0.0303, 0.4275, 0.838], ["H", "8f", 0.0592, 0.385, 0.0921], ["H", "8f", 0.097, 0.186, 0.6975]], "relaxed_in": "r²SCAN", "starting_structure": "a calculated one from the Materials Project"}, "ground_state": {"method": "r²SCAN", "program": "dft", "energy_above_hull_meV_per_atom": 0, "magnetic_order": "none"}, "notes_on_the_results": {"notes": ["The zone's boundary is listed only where a wave doubles the cell. The softest mode there has 60% of its kinetic energy on Cs, 26% on Np and 14% on O."]}, "run_times": {"this_property": ["r²SCAN single point, 296 runs: from 27 s (42 atoms, 4×4×4 k-mesh) to 4.2 min (84 atoms, 32 k-points) on 16 vCPUs (AMD EPYC), summing to 12 h.", "r²SCAN DFPT permittivity and Born charges with their ground state (42 atoms, 30 k-points, 60-point k-mesh for the field's response in a reduced basis): 5.1 min on 16 vCPUs (AMD EPYC).", "phonopy, phonon spectrum and thermal properties from given force constants (42 atoms): 34 s on 4 vCPUs (Intel Xeon).", "phonopy, phonon density of states from given force constants (42 atoms): 4 s on 4 vCPUs (Intel Xeon).", "phonopy, phonon dispersion from given force constants (42 atoms): 3 s on 4 vCPUs (Intel Xeon).", "Together these used 197 vCPU-hours."]}}